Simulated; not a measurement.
{"formula": "Be3Al2Si6O18", "space_group": "P6/mcc", "property": "the elastic constants, and the bulk, shear and Young's moduli", "method": {"name": "small strains, starting from the crystal as relaxed in optB86b-vdW", "program": "VASP 6.6.1", "run_in": "optB86b-vdW", "as_run": ["VASP strained the relaxed crystal, in optB86b-vdW."], "in_general": "The cell is strained slightly along each independent direction, its atoms are relaxed, and the elastic constants are read from the stresses, in the ground state's own method and magnetic order. The moduli are Hill's means for a dense polycrystal at 0 K. They say how a perfect crystal gives at first, and nothing of when it yields or breaks. Our DFT code, VASP or ABINIT gives the forces and stresses, and our own scripts fit the constants to them. Outside our DFT code they also relax the atoms, and they correct VASP's stress for its cutoff."}, "notes": ["VASP strained the relaxed crystal, in optB86b-vdW."], "values": {"bulk_modulus_in_GPa": 174, "shear_modulus_in_GPa": 72, "Young's_modulus_in_GPa": 191}, "structure": {"cell": {"a": 9.279, "c": 9.253}, "sites": [["Be", "6f", 0.5, 0, 0.25], ["Al", "4c", "1/3", "2/3", 0.25], ["Si", "12l", 0.1158, 0.3881, 0], ["O", "12l", 0.0736, 0.7636, 0], ["O", "24m", 0.1453, 0.4992, 0.1457]], "relaxed_in": "optB86b-vdW", "starting_structure": "a measured one from the Crystallography Open Database"}, "notes_on_the_results": {"notes": ["Elastic constants in GPa (atoms relaxed under strains of about 1%, x along a and y in the plane of a and b): C₁₁ = 290, C₁₂ = 125, C₁₃ = 117, C₃₃ = 267, C₄₄ = 60.0.", "A polycrystal, by Hill's mean: bulk modulus 174 GPa, shear modulus 72.4 GPa, Young's modulus 191 GPa, Poisson's ratio 0.32."]}, "run_times": {"this_calculation": ["The learned potential PET-OMat, finite-difference Hessian to precondition DFT's relaxation, 5 runs (58 atoms): 12 to 25 s each on 4 vCPUs (AMD EPYC), summing to 87 s.", "VASP, optB86b-vdW relaxation in a fixed cell for the elastic constants, 5 runs (58 atoms, 4×4×4 k-mesh): from 10 min (2 steps) to 35 min (3 steps) on 32 vCPUs, summing to 98 min.", "Together these used 52 vCPU-hours."]}}